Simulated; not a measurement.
{"formula": "FeNi3", "space_group": "Pm-3m", "property": "dilute substitutional solute", "of": {"solute": "Bi"}, "method": {"name": "r²SCAN supercell, relaxed in a fixed cell and corrected for its strain", "program": "dft", "known_error": "In pure non-magnetic metals, plain r²SCAN missed 22 measured heats of solution by 0.13 eV on average and up to 0.5, 32 changes of volume by 0.6 Å³ and up to 3.8, with transition metals' the worst, and 18 bindings with a vacancy by 0.07 eV and up to 0.2, and all three heats at saturation were 0.3 to 0.7 eV too high; no compound was checked; no magnet was checked in this functional."}, "notes": ["One atom of Bi took the place of one of Fe or Ni in a ferromagnetic supercell of 64 atoms that repeats every 9.9 Å, and the atoms were relaxed in the fixed cell. Each of two unlike sites was calculated.", "No site between the atoms was calculated. Each relaxation kept its starting symmetry, so a lower form with less would have been missed. Zero-point motion and the entropy of vibrations are left out.", "The remaining notes are on the crystal's structure and ground state.", "r²SCAN can give a metal moments that are too large, or that the real one lacks, and can choose the wrong order."], "caution": "Some of these results are doubtful; see the notes after them.", "structure": {"cell": {"a": 3.514}, "sites": [["Fe", "1a", 0, 0, 0], ["Ni", "3c", 0, 0.5, 0.5]], "relaxed_in": "r²SCAN", "starting_structure": "a measured one from the Crystallography Open Database"}, "values": {"replaces": "Fe", "heat_of_solution_from_its_element_eV": 1.67, "chemical_potential_of_the_replaced_atom_for_that_heat_from_its_element_eV": -0.51, "heat_of_solution_at_saturation_eV": 1.67, "change_of_volume_Å3_per_solute_atom": 11.8}, "ground_state": {"method": "r²SCAN", "program": "dft", "energy_above_hull_meV_per_atom": 0, "magnetic_order": "ferromagnetic"}, "notes_on_the_results": {"notes": ["Its heat of solution on Fe is 1.67 eV, counted from rhombohedral Bi (space group R-3m). That is for the growth of the host that favours the solute most, with a chemical potential, counted from the element at 0 K, of −0.51 eV for Fe, in equilibrium with solid FeNi₈ from Alexandria. It would be 2.85 eV on Ni, in the growth that favours each. None of the compounds of Bi that were calculated would form first in that growth, so the heat at saturation is the same. The higher that is, the less dissolves.", "Relaxing moves the nearest atoms: 12 Ni by 0.10 Å outwards on average. By the cell's stress and the host's bulk modulus, each atom of Bi would swell the crystal by 11.8 Å³, or 109% of a mean atom's volume. For the fixed cell's strain, 0.09 eV has been taken off its energy there. For so large a misfit, larger cells changed the heats by up to 0.2 eV in our tests. The Bi has next to no moment. It changes the crystal's net moment by −4.48 μB."]}, "run_times": {"this_property": ["Choice of a supercell: 2 s on 16 vCPUs (Intel Xeon).", "r²SCAN single point, 3 runs (4 atoms, 3,456 k-points, spin-polarised): 9 to 12 s each on 4 vCPUs (AMD EPYC), summing to 31 s.", "r²SCAN single point, 2 runs (64 atoms, 6×6×6 k-mesh, spin-polarised): 1.8 to 3.3 min each on 16 vCPUs (AMD EPYC).", "r²SCAN relaxation in a fixed cell, 4 runs (64 atoms, 3×3×3 k-mesh, spin-polarised): from 49 s (4 steps) to 2.3 min (5 steps) on 16 vCPUs, summing to 4.8 min.", "Together these used 2.7 vCPU-hours.", "Its runs, timed or not, include those on the perfect crystal, but not any shared ones behind its elements' energies and its competing phases."]}}